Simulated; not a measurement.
{"material": "Pmmn Ag₃Sn(001) on I4₁/amd YSi₂(103)", "family": "joints between two conductors", "design": {"substrate": "YSi2", "film": "Ag3Sn", "fit": 1}, "method": "One abrupt interface between two stoichiometric slabs in vacuum, at 0 K, with the film strained to the substrate. Indices are on the axes of each space group's standard setting. Each crystal was relaxed beforehand in r²SCAN+rVV10 in VASP. The learned potential PET-MAD ranked its faces and endings, and with D3 chose the arrangement, and but for magnetic metals and some other magnets set the film's thinning and inner displacements and each slab's far face, which DFT holds as they are. r²SCAN+rVV10 in our DFT code (PAW, 480 eV, dipole correction) relaxed up to 6 Å on each side of the interface, and the same atoms of each slab alone, for up to three pairs of endings. The values are those of the pair with the highest work of separation less the cost of its two cuts, which is the potential's less what the bare slabs gain in DFT.", "check_against_measurements": {"summary": "The works were compared with published values for 30 pairs. The 6 pairs of solid elements, whose values rest on estimated surface energies, were 0.27 J/m² off (root mean square), but the 24 of a metal on a carbide, nitride or boride, mostly measured as liquid drops and then raised by 28% (the median by which the solid metals' calculated surface energies exceed their liquids' measured surface tensions), were 1.3 J/m² too high on average, and their differences hardly beat predicting none (1.15 against 1.26 J/m²). The work functions of 41 faces, nearly all of elements, were 0.31 eV off, and 0.11 eV too low on average. Works between other compounds, and the distance, are unchecked. About a fifth of the library was added after this comparison: most of its magnets, ordered alloys and semimetals, every crystal of over 24 atoms, and those with Pr, Nd or a noble gas.", "properties": {"work of separation": {"bar": "missed, with an error in a change of 1.18 J/m², against a bar of 0.45 and 1.44 for predicting no change", "least_change_taken_as_resolved": "1.45 J/m²"}, "contact potential": {"bar": "missed, with an error in a change of 0.41 eV, against a bar of 0.30 and 0.82 for predicting no change", "least_change_taken_as_resolved": "0.45 eV"}}}, "warnings": ["Nothing tests how far the two crystals would react in time, or whether this interface could be grown. Other faces, endings or oxygen contents can give very different values."], "caution": "Some of these results are doubtful; see the notes after them.", "substrate": {"formula": "YSi2", "space_group": "I4_1/amd", "lattice_lengths_A": [3.953, 3.953, 14.593], "face": "(103)", "cells_in_the_ending": 1, "outer_planes_before_relaxing": "Si, YSi at 0.8 Å, YSi at 1.6 Å, Si at 2.3 Å", "on_the_relaxed_bare_face": "each element's outermost atom lies at a depth of 0.0 Å for Si and 0.9 Å for Y", "bare_work_function_eV": 4.32}, "film": {"formula": "Ag3Sn", "space_group": "Pmmn", "lattice_lengths_A": [4.764, 6.022, 5.165], "face": "(001)", "cells_in_the_ending": 1, "outer_planes_before_relaxing": "AgSn, Ag₂ at 0.9 Å, Ag₂ at 2.6 Å", "on_the_relaxed_bare_face": "each element's outermost atom lies at a depth of 0.0 Å for Sn and 0.2 Å for Ag", "note": "The lattice lengths are the unstrained crystal's, and the bare levels the strained film's.", "bare_work_function_eV": 4.41}, "fit": "4 cells of Ag₃Sn(001) on 3 of YSi₂(103), with [2-10] along [3-3-1], in 111.5 Å² and 168 atoms; the film is strained by −1.3% and −1.5% in the plane and +2.0% along its normal", "values": {"work_of_separation_J_per_m2": 1.34, "shortest_distance_across_A": 2.42, "contact_potential_eV": 0.09}, "standard_errors": {}, "definitions": {"work_of_separation_J_per_m2": "The energy to part the interface into two relaxed slabs, with the film still strained.", "shortest_distance_across_A": "The shortest distance between an atom of the substrate and one of the film.", "contact_potential_eV": "The film's work function less the substrate's, on the bare faces that join."}, "search": ["the learned potential PET-MAD, with D3's dispersion, relaxed 32 placings, and has a work of separation of 1.40 J/m² for this one", "YSi₂ ends, before relaxing and in one cell of its face, in Si, YSi at 0.8 Å, YSi at 1.6 Å, Si at 2.3 Å", "Ag₃Sn ends, before relaxing and in one cell of its face, in AgSn, Ag₂ at 0.9 Å, Ag₂ at 2.6 Å"], "other_endings": [], "bonding": "shortest distance across 2.42 Å (Ag–Si, the film's atom first); contacts within 1.17 times their covalent radii and 0.7 Å of both atoms' shortest: Ag–Si 10.8 per nm² at 2.42–2.99 Å, Sn–Si 5.4 per nm² at 2.57–2.82 Å, Ag–Y 8.1 per nm² at 3.07–3.52 Å, Sn–Y 1.8 per nm² at 3.21–3.22 Å", "structure": {"cell_A": [[-5.929, -9.402, 0.0], [5.929, -9.402, 0.0], [0.0, 0.0, 40.32]], "symbols": "Si Si Y Y Si Si Si Si Y Y Si Si Si Si Y Y Si Si Si Si Y Y Si Si Si Si Y Y Si Si Si Si Y Y Si Si Si Si Y Y Si Si Si Si Y Y Si Si Si Si Y Y Si Si Si Si Y Y Si Si Si Si Y Y Si Si Si Si Y Y Si Si Sn Ag Ag Ag Ag Ag Ag Sn Sn Ag Ag Ag Ag Ag Ag Sn Sn Ag Ag Ag Ag Ag Ag Sn Sn Ag Ag Ag Ag Ag Ag Sn Sn Ag Ag Ag Ag Ag Ag Sn Sn Ag Ag Ag Ag Ag Ag Sn Sn Ag Ag Ag Ag Ag Ag Sn Sn Ag Ag Ag Ag Ag Ag Sn Sn Ag Ag Ag Ag Ag Ag Sn Sn Ag Ag Ag Ag Ag Ag Sn Sn Ag Ag Ag Ag Ag Ag Sn Sn Ag Ag Ag Ag Ag Ag Sn", "substrate_atoms": 72, "positions_from_the_learned_potential_A": [[-1.98, -4.82, 6.68], [3.95, -10.13, 7.24], [-0.0, -6.89, 7.52], [-0.01, -2.96, 8.14], [0.0, -18.56, 8.07], [-1.98, -5.17, 8.94], [-1.98, -7.44, 9.7], [-1.98, -3.41, 10.47], [3.95, -9.67, 10.45], [-0.0, -5.61, 11.25], [-0.0, -2.45, 11.21], [-1.98, -7.84, 11.97], [0.0, -0.66, 12.71], [-2.01, -6.0, 13.46], [3.93, -12.26, 13.51], [0.01, -8.23, 14.21], [-0.0, -5.1, 14.22], [0.01, -1.03, 15.0], [0.01, -3.29, 15.72], [-1.94, -8.63, 16.46], [-1.91, -5.54, 16.44], [4.04, -10.91, 17.25], [-0.01, -7.67, 17.51], [0.14, -3.7, 17.96], [1.97, -4.82, 6.68], [-3.95, -10.13, 7.24], [3.95, -6.89, 7.52], [-1.98, -12.37, 8.14], [-1.97, -9.16, 8.07], [1.97, -5.17, 8.94], [1.97, -7.44, 9.7], [1.97, -3.41, 10.47], [-3.96, -9.67, 10.45], [-1.98, -15.01, 11.25], [-1.98, -11.85, 11.21], [1.98, -7.84, 11.97], [-1.98, -10.06, 12.71], [1.98, -6.04, 13.46], [-3.96, -12.29, 13.47], [3.94, -8.23, 14.21], [-1.97, -14.5, 14.22], [-1.98, -10.44, 15.0], [-1.99, -12.7, 15.72], [1.97, -8.71, 16.63], [1.97, -5.6, 16.49], [-3.95, -10.9, 17.18], [3.95, -7.67, 17.51], [-2.13, -13.1, 17.97], [-0.01, -14.22, 6.68], [-0.0, -10.13, 7.24], [-3.96, -6.89, 7.52], [1.97, -12.37, 8.14], [1.98, -9.16, 8.07], [-0.0, -14.57, 8.94], [-0.01, -16.84, 9.7], [-0.0, -12.82, 10.47], [-0.0, -9.67, 10.45], [1.97, -15.01, 11.25], [1.97, -11.85, 11.21], [0.0, -17.24, 11.97], [1.98, -10.06, 12.71], [0.03, -15.41, 13.46], [0.02, -12.27, 13.5], [-3.95, -8.19, 14.2], [1.98, -14.4, 14.33], [1.97, -10.49, 15.07], [1.98, -12.71, 16.09], [-0.04, -18.03, 16.46], [-0.07, -14.94, 16.44], [-0.09, -10.91, 17.26], [-3.95, -7.85, 17.41], [1.98, -12.62, 18.53], [-3.97, -11.45, 33.64], [-1.0, -2.05, 33.42], [0.51, -4.4, 32.72], [-2.51, -4.4, 32.72], [0.5, -2.05, 30.98], [3.42, -11.45, 30.98], [1.96, -4.4, 30.15], [-1.0, -4.4, 30.07], [-3.97, -11.45, 28.37], [-1.0, -2.05, 28.32], [0.48, -4.4, 27.44], [-2.49, -4.4, 27.45], [0.47, -2.05, 25.75], [3.44, -11.45, 25.75], [1.96, -4.4, 24.88], [-1.0, -4.4, 24.83], [-3.97, -11.58, 22.95], [-0.97, -2.08, 23.01], [0.43, -4.43, 21.95], [-2.51, -4.38, 22.31], [0.47, -2.08, 20.18], [3.41, -11.39, 20.51], [1.97, -4.44, 19.51], [-1.64, -4.48, 19.65], [-3.97, -6.75, 33.64], [-1.0, -16.15, 33.42], [-5.42, -9.1, 32.72], [3.42, -9.1, 32.72], [0.5, -16.15, 30.98], [3.42, -6.75, 30.98], [-3.97, -9.1, 30.15], [4.93, -9.1, 30.07], [-3.97, -6.75, 28.37], [-1.0, -16.15, 28.32], [-5.45, -9.1, 27.44], [3.44, -9.11, 27.45], [0.47, -16.16, 25.75], [3.44, -6.75, 25.75], [-3.97, -9.1, 24.88], [4.93, -9.1, 24.83], [-3.97, -6.77, 23.18], [-1.09, -16.14, 23.12], [-5.43, -9.21, 22.29], [3.41, -9.04, 22.16], [0.42, -16.27, 20.76], [3.39, -6.74, 20.22], [-3.97, -9.03, 19.71], [4.96, -9.09, 19.72], [1.96, -11.45, 33.64], [-1.0, -11.45, 33.42], [0.51, -13.8, 32.72], [-2.51, -13.8, 32.72], [0.5, -11.45, 30.98], [-2.51, -11.45, 30.98], [1.96, -13.8, 30.15], [-1.0, -13.8, 30.07], [1.96, -11.45, 28.37], [-1.0, -11.45, 28.32], [0.48, -13.8, 27.44], [-2.49, -13.81, 27.45], [0.47, -11.46, 25.75], [-2.48, -11.45, 25.75], [1.96, -13.8, 24.88], [-1.0, -13.8, 24.83], [1.96, -11.41, 23.13], [-1.03, -11.48, 23.02], [0.49, -13.79, 22.32], [-2.44, -13.83, 21.96], [0.51, -11.38, 20.52], [-2.49, -11.48, 20.21], [1.98, -15.2, 18.69], [-0.32, -13.87, 19.64], [1.96, -6.75, 33.64], [-1.0, -6.75, 33.42], [0.51, -9.1, 32.72], [-2.51, -9.1, 32.72], [0.5, -6.75, 30.98], [-2.51, -6.75, 30.98], [1.96, -9.1, 30.15], [-1.0, -9.1, 30.07], [1.96, -6.75, 28.37], [-1.0, -6.75, 28.32], [0.48, -9.1, 27.44], [-2.49, -9.11, 27.45], [0.47, -6.75, 25.75], [-2.48, -6.75, 25.75], [1.96, -9.1, 24.88], [-1.0, -9.1, 24.83], [1.96, -6.68, 23.01], [-0.92, -6.74, 23.12], [0.5, -9.03, 22.15], [-2.5, -9.21, 22.3], [0.52, -6.74, 20.2], [-2.42, -6.87, 20.77], [1.96, -9.15, 19.46], [-1.05, -9.1, 19.71]], "relaxed_positions_A": [[-1.98, -4.82, 6.68], [3.95, -10.13, 7.24], [-0.0, -6.89, 7.52], [-0.01, -2.96, 8.14], [0.0, -18.56, 8.07], [-1.98, -5.17, 8.94], [-1.98, -7.44, 9.7], [-1.98, -3.41, 10.47], [3.95, -9.67, 10.45], [-0.0, -5.61, 11.25], [-0.0, -2.45, 11.21], [-1.98, -7.84, 11.97], [0.0, -0.66, 12.71], [-2.01, -6.0, 13.46], [3.94, -12.26, 13.49], [0.0, -8.24, 14.19], [0.0, -5.08, 14.22], [0.02, -1.03, 15.0], [0.0, -3.29, 15.74], [-1.95, -8.62, 16.44], [-1.93, -5.5, 16.41], [4.02, -10.88, 17.23], [-0.03, -7.66, 17.52], [0.14, -3.68, 17.99], [1.97, -4.82, 6.68], [-3.95, -10.13, 7.24], [3.95, -6.89, 7.52], [-1.98, -12.37, 8.14], [-1.97, -9.16, 8.07], [1.97, -5.17, 8.94], [1.97, -7.44, 9.7], [1.97, -3.41, 10.47], [-3.96, -9.67, 10.45], [-1.98, -15.01, 11.25], [-1.98, -11.85, 11.21], [1.98, -7.84, 11.97], [-1.98, -10.06, 12.71], [1.97, -6.05, 13.47], [-3.95, -12.3, 13.47], [3.95, -8.24, 14.19], [-1.98, -14.48, 14.22], [-2.0, -10.43, 15.0], [-1.98, -12.69, 15.74], [1.97, -8.69, 16.67], [1.97, -5.58, 16.48], [-3.95, -10.89, 17.18], [3.98, -7.67, 17.52], [-2.12, -13.09, 17.99], [-0.01, -14.22, 6.68], [-0.0, -10.13, 7.24], [-3.96, -6.89, 7.52], [1.97, -12.37, 8.14], [1.98, -9.16, 8.07], [-0.0, -14.57, 8.94], [-0.01, -16.84, 9.7], [-0.0, -12.82, 10.47], [-0.0, -9.67, 10.45], [1.97, -15.01, 11.25], [1.97, -11.85, 11.21], [0.0, -17.24, 11.97], [1.98, -10.06, 12.71], [0.03, -15.4, 13.46], [0.01, -12.26, 13.49], [-3.95, -8.2, 14.16], [1.97, -14.39, 14.3], [1.97, -10.44, 15.06], [1.97, -12.66, 15.99], [-0.03, -18.02, 16.44], [-0.05, -14.9, 16.41], [-0.08, -10.88, 17.23], [-3.96, -7.88, 17.41], [1.97, -12.67, 18.41], [-3.97, -11.4, 33.65], [-1.0, -2.01, 33.43], [0.51, -4.36, 32.73], [-2.51, -4.36, 32.73], [0.5, -2.01, 30.99], [3.42, -11.41, 30.99], [1.96, -4.36, 30.16], [-1.0, -4.36, 30.08], [-3.97, -11.41, 28.38], [-1.0, -2.01, 28.33], [0.48, -4.36, 27.45], [-2.49, -4.36, 27.46], [0.48, -2.01, 25.76], [3.45, -11.41, 25.76], [1.96, -4.36, 24.89], [-1.0, -4.36, 24.84], [-3.97, -11.55, 22.95], [-0.97, -2.04, 23.04], [0.43, -4.4, 21.99], [-2.49, -4.36, 22.33], [0.49, -2.06, 20.2], [3.43, -11.37, 20.53], [1.97, -4.44, 19.54], [-1.69, -4.44, 19.62], [-3.97, -6.7, 33.65], [-1.0, -16.11, 33.43], [-5.42, -9.06, 32.73], [3.42, -9.06, 32.73], [0.5, -16.11, 30.99], [3.42, -6.71, 30.99], [-3.96, -9.06, 30.16], [4.93, -9.06, 30.08], [-3.97, -6.71, 28.38], [-1.0, -16.11, 28.33], [-5.44, -9.06, 27.45], [3.44, -9.06, 27.46], [0.48, -16.11, 25.76], [3.45, -6.71, 25.76], [-3.97, -9.06, 24.89], [4.93, -9.06, 24.84], [-3.97, -6.71, 23.15], [-1.08, -16.11, 23.15], [-5.43, -9.17, 22.31], [3.42, -9.03, 22.19], [0.37, -16.25, 20.77], [3.39, -6.73, 20.3], [-3.96, -9.0, 19.75], [4.94, -9.08, 19.73], [1.96, -11.4, 33.65], [-1.0, -11.41, 33.43], [0.51, -13.76, 32.73], [-2.51, -13.76, 32.73], [0.5, -11.41, 30.99], [-2.51, -11.41, 30.99], [1.96, -13.76, 30.16], [-1.0, -13.76, 30.08], [1.96, -11.41, 28.38], [-1.0, -11.41, 28.33], [0.48, -13.76, 27.45], [-2.49, -13.76, 27.46], [0.48, -11.41, 25.76], [-2.48, -11.41, 25.76], [1.96, -13.76, 24.89], [-1.0, -13.76, 24.84], [1.96, -11.4, 23.13], [-1.04, -11.44, 23.04], [0.48, -13.76, 22.33], [-2.43, -13.8, 21.99], [0.5, -11.37, 20.54], [-2.49, -11.46, 20.21], [1.97, -15.23, 18.7], [-0.29, -13.84, 19.62], [1.96, -6.7, 33.65], [-1.0, -6.71, 33.43], [0.51, -9.06, 32.73], [-2.51, -9.06, 32.73], [0.5, -6.71, 30.99], [-2.51, -6.71, 30.99], [1.96, -9.06, 30.16], [-1.0, -9.06, 30.08], [1.96, -6.71, 28.38], [-1.0, -6.71, 28.33], [0.48, -9.06, 27.45], [-2.49, -9.06, 27.46], [0.48, -6.71, 25.76], [-2.48, -6.71, 25.76], [1.96, -9.06, 24.89], [-1.0, -9.06, 24.84], [1.96, -6.66, 23.06], [-0.92, -6.71, 23.16], [0.51, -9.02, 22.2], [-2.5, -9.17, 22.31], [0.53, -6.73, 20.28], [-2.36, -6.85, 20.77], [1.96, -9.15, 19.49], [-1.01, -9.09, 19.73]], "largest_force_eV_per_A": 0.025}, "notes_on_the_results": {"warnings": ["The joined cell has rearranged, moving an atom of Ag in Ag₃Sn by 1.7 Å, and another search could end elsewhere."]}, "run_times": ["structure search with the learned potential PET-MAD and D3 (168 atoms): 218 s on 16 vCPUs (Intel Xeon).", "r²SCAN+rVV10 relaxation of a slab in our DFT code, 3 runs (72 to 168 atoms): 69 to 447 s each on 16 vCPUs (AMD EPYC).", "r²SCAN+rVV10 single point of a slab in our DFT code (168 atoms): 309 s on 60 vCPUs (AMD EPYC).", "r²SCAN+rVV10 single point of a slab in our DFT code, 2 runs (72 to 96 atoms): 84 to 404 s each on 16 vCPUs (Intel Xeon)."]}